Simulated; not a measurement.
{"fragment": "CH3CH", "formula": "C2H4", "face": "Mo₃Si(110)", "about": "Part of a network of reactions for the thermal atomic layer deposition of Mo3Si on itself. The slab was cut from the crystal at rev-vdW-DF2's lattice (a = 4.891 Å), and is 6.7 Å thick, with its lowest 44% of atoms held and Si outermost. In rev-vdW-DF2 it had the lowest surface energy of 15 endings of 5 low-index faces that aren't polar, each in its smallest cell, at chemical potentials midway between those of the film's equilibria with its two neighbouring solids. In rev-vdW-DF2's tests of this slab with Cl, CO and an adatom, a finer k-mesh than the energies' moved an energy of adsorption by up to 0.008 eV (0.5%), a wider cell (where the site was the same) by 0.005 eV (0.3%), and more held layers by 0.05 eV (3.1%), where the percentages are of those energies' mean size.", "method": "Plane-wave PAW DFT. rev-vdW-DF2 made the structures and vibrations, from starts that learned potentials proposed, and r²SCAN+rVV10, optB88-vdW and RPBE are single points on those structures. optB88-vdW is close kin to rev-vdW-DF2, so their agreement shows little, and RPBE has no dispersion, so it binds large fragments too weakly. A star marks what is adsorbed. Each fragment is alone in its cell on a clean face, where a film that grows is crowded and rough. Energies are electronic, with no zero-point energy unless they say so. The slab is Mo48Si24, with its lowest 32 atoms held, in a cell of 1.35 nm² by 22.5 Å, with a dipole correction. Its k-mesh is 2×2 shifted for structures and 3×3 shifted for energies, which are extrapolated from a Gaussian smearing of 0.2 eV. Each energy had a search for lower electronic states. rev-vdW-DF2's also tested for a magnet, and the other methods have spin only where it found one. Free molecules and solids were relaxed in rev-vdW-DF2 too, in cells and meshes of their own, and each method has one cutoff for them and the slab. Atoms count as bonded within 1.22 times the sum of their covalent radii plus 0.1 Å, and hollows of different stacking aren't told apart. Wavenumbers are with the slab held still, so by the reduced mass the stretch of a bond to one of its atoms is too low, by up to about half where that atom is much the lighter.", "search": "The learned potential PET-MAD relaxed 40 starts, which were made by docking it at random sites. It then tried 16 changes to the lowest. Another learned potential relaxed 96 more starts. DFT relaxed 5 of the proposed structures.", "known_errors": ["Against 9 binding energies of H, O and small molecules on Ru, Rh and Ir, derived from measurements, the mean absolute error was 0.33 eV (29% of the mean size) in rev-vdW-DF2, 0.49 (43%) in r²SCAN+rVV10, 0.33 (29%) in optB88-vdW and 0.29 (25%) in RPBE. In rev-vdW-DF2, all of them were too strong. RPBE's error is mostly that of NH₃ and two alkanes, which it binds too weakly or not at all. In rev-vdW-DF2, 7 differences between them of over 0.2 eV (0.61 on average) were 25% off, and 100% had the right sign. So rev-vdW-DF2 missed our pass mark (0.2 eV and 25%, with differences under 50% off and 85% right in sign). Trends between faces are barely tested. No measured case had a halogen, a precursor or a large ligand, or was on Mo or a compound.", "A random 75 early fragments were searched again, about three times as hard and from another seed. In rev-vdW-DF2 that found a state over 0.1 eV lower (3% of a mean formation energy) in 6 of them, by at most 0.8 eV. The larger ones among them had had about 50 to 65 starts on PET-MAD, where later ones have 112."], "formation_energy_eV": {"reaction": "2 CH4(g) → CH3CH* + 2 H2(g)", "rev-vdW-DF2": 1.47, "r²SCAN+rVV10": 1.66, "optB88-vdW": 1.46, "RPBE": 2.15, "range": "0.69 eV, 41% of their mean size (0.20 eV without RPBE)", "signs": "agree"}, "in_rev-vdW-DF2": {"bonded": "C to 1 Mo and 1 Si", "bonds_to_the_slab_Å": {"C1–Si(s)": [1.9], "C1–Mo(s)": [2.21]}, "own_bonds_Å": {"C1–H2": 1.1, "C1–C3": 1.52, "C3–H4": 1.1, "C3–H5": 1.1, "C3–H6": 1.1}, "bader_charge_e": -0.9, "bader_charges_e": {"C1": -0.93, "H2": 0.02, "C3": 0.04, "H4": -0.02, "H5": -0.0, "H6": 0.0}, "work_function_eV": {"clean": 4.7, "with_it": 4.63}, "d_band_centre_of_the_bonded_atoms_when_clean_eV": -0.28, "largest_move_of_a_slab_atom_Å": 0.14, "wavenumbers_cm-1": "89 152 200 283 306 482 737 930 982 1020 1205 1346 1407 1426 2896 2930 2954 2958", "poses_and_their_eV_above_it_on_the_structures_mesh": [["C to 1 Mo and 1 Si", 0.0], ["C to 1 Mo and 1 Si", 0.04], ["C to 2 Mo and 1 Si; H to 1 Mo", 0.06], ["C to 1 Mo and 1 Si; C to 1 Mo; H to 1 Mo", 0.17], ["C to 2 Mo and 1 Si; H to 1 Mo", 0.2]], "structure_Å": "C1 0.00 0.00 1.36; H2 0.88 0.58 1.69; C3 -0.71 -0.66 2.53; H4 -1.67 -1.12 2.23; H5 -0.92 0.06 3.34; H6 -0.09 -1.47 2.96; Mo(s) 0.59 -0.99 -0.52; Si(s) -1.01 1.00 0.10"}, "run_times": ["a search for a fragment's poses with the learned potential PET-MAD (78 atoms): 171 s on 16 vCPUs (AMD EPYC).", "relaxations with a learned potential, and not DFT (78 atoms): 13 s on one shared H100.", "rev-vdW-DF2 relaxation of a slab, 6 runs (72 to 78 atoms): 31 to 273 s each on 16 vCPUs (AMD EPYC, Intel Xeon).", "rev-vdW-DF2 single point on a slab, with a search for lower electronic states, 3 runs (72 to 78 atoms): 19 to 373 s each on 16 vCPUs (AMD EPYC, Intel Xeon).", "r²SCAN+rVV10 single point on a slab, with a search for lower electronic states, 2 runs (72 to 78 atoms): 95 to 226 s each on 16 vCPUs (AMD EPYC, Intel Xeon).", "optB88-vdW single point on a slab, with a search for lower electronic states, 2 runs (72 to 78 atoms): 30 to 65 s each on 16 vCPUs (AMD EPYC, Intel Xeon).", "RPBE single point on a slab, with a search for lower electronic states, 2 runs (72 to 78 atoms): 37 to 39 s each on 16 vCPUs (AMD EPYC).", "rev-vdW-DF2 force constants of an adsorbate by finite differences in the DFT code (78 atoms): 1,813 s on 16 vCPUs (Intel Xeon)."]}